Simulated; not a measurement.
{"film": "amorphous In–Zn oxide (In:Zn = 1:3)", "defect": "one added O", "series": "Added O atoms in amorphous In–Zn oxide (In:Zn = 1:3), from site to site", "method": "Plane-wave PAW DFT in our DFT code, at the one k-point (¼, ¼, ¼) and at the film's own fixed lattice. r²SCAN found the structures, with the middle of a smooth cutoff at 330 eV in the searches and then at 540 eV. HSE06, DD-PBE0 and HISS are single points at those structures, at 510 eV. DD-PBE0 has 1/ε∞ = 0.252 of exact exchange, by the film's calculated ε∞, and HISS is a double range-separated hybrid. An even number of electrons was relaxed without spin, and then tested for a lower magnetic state in r²SCAN, but in the hybrids only at a peroxide's saddles with a narrow gap. \"HSE06, relaxed\" is no single point, but has each structure converged again in HSE06. At each charge DFT relaxed starting structures about the site. Where a first round of those gave a form of the wanted sort, with an even number of electrons, a learned potential proposed more. The lowest form of that sort was taken, which needn't be the lowest in the cell. Where hops were searched, it then settled, step by step, into any lower minimum that it reaches with its charge kept, either over less than 0.2 eV or, if that minimum is no hop away, by a way no higher than its lowest hop. The film wasn't annealed about it. At −2 the added O is an oxide ion like the rest, and is taken to be the one that is left over when all O are matched to the perfect film's sites by the least movement. At 0 two O are bonded, as a peroxide. The first starts lay within about 3.5 Å of the chosen O, and were followed wherever they relaxed to. The charge −1, which has one hole within 4.2 Å of the added O, was searched from their forms. A single hole counts as trapped if two atoms have at least 0.45 of its spin in r²SCAN, by Hirshfeld's moments. r²SCAN tends to spread a hole, and to distort the film too little about it. It may find none where a hybrid would, and the hybrids' single points may bind one too weakly. That, or a missed form, would make the correlation energy U too low. So a hole was also relaxed in HSE06 directly, with the metals pushed back from one O near the defect, and the spin set there. It began from r²SCAN's lowest minimum, or from the form with no hole, and r²SCAN's starts may include its result. In \"HSE06, relaxed\", levels and comparisons between sites take the lower of the two forms, unless that hole went over 4.2 Å away. Where it's over 0.1 eV the lower, those comparisons leave out the other methods' values that involve this charge, as a film's means always do. They leave out those values in every method where HSE06's hole didn't stay at the defect, and r²SCAN's lies over 0.2 eV above one that spread or went elsewhere. A formation energy has the Fermi level at the same method's conduction edge, counts O from ½O₂ at rest, and has Kumagai and Oba's correction for a charge's images. A level (q/q′) is the Fermi level at which those charges' lowest forms tie. Unless they say otherwise, levels are counted from the same method's conduction edge in the perfect cell, with its atoms at rest, so a positive one is in the band. The valence edge is that cell's highest filled level, and a level under it means that the holes would rather be in the band. Two charges' forms may lie at different places, and what is calculated from both then includes the energy of that move. The edges are from a 2×2×2 mesh through Γ. Electrons that spread over more than a quarter of the atoms are the band's, and give no value. Atoms' charges and spins, lengths and harmonic wavenumbers are r²SCAN's, the last with all but the defect's own atoms held. A free energy adds the ideal gases, those atoms' modes and an O₂'s spin states, less the chosen O's three modes for each O of the film that those atoms include or replace, and no other change in the film's vibrations or edges. To see whether the glass itself had relaxed, each of r²SCAN's forms was undone and relaxed, which can miss a gain. A form one hop away wasn't, and may include one. It's the end of a hop that was recorded, and others may end lower. In, Ga and Zn count as bonded to O, F or N within 2.65, 2.35 and 2.5 Å, and to Cl within 0.35 more. Two anions are bonded within 2.1 Å, or 2.3 with Cl. A metal's count of O leaves out an added O₂. Its bond to O is broken or made if it passes that length by 0.15 Å on both sides. Coordinates are in Å from the middle of the defect's anions, or from the O that has most of a lone hole, as are a form's distances to the chosen site and to other forms. The film's change leaves out any atom that is added or taken out, with its bonds.", "film's_making": "The film is modelled by 7 cubic, periodic and stoichiometric cells of 153 atoms, with no surface and no hydrogen of their own. A learned potential cooled each from a melt, at 30 K/ps from 1,900 to 700 K, at no pressure. Most compositions were cooled more slowly, but those like this one then tend to crystallise. 3 more of this film's cells were dropped for beginning to crystallise. r²SCAN relaxed the cells to zero pressure, though a cube keeps a shear stress of about 1 GPa, and aged them: it put a vacancy (neutral, and +2) or a proton at each O, or a hydride beside each metal atom, relaxed, undid that and relaxed again, and kept any form that was over 0.04 eV lower with no O–O or metal–metal bond. A wider search can still find lower ones. A sputtered or ALD film isn't made so, and its structure may differ.", "known_errors": "At 30 sites of ten such defects in three compositions, r²SCAN's search was repeated with up to twice the starts and other random shakes. Of their 55 forms, 51 kept their energy within 0.05 eV. The other four differed by 0.3 to 0.5 eV (20 to 35% of r²SCAN's mean gap), two each way, so a search can miss a lower form. In cells four times as large, relaxed again in r²SCAN at the lower cutoff and with no new search, 55 formation energies moved by 0.13 eV, and 39 levels by 0.12 (root mean squares; both about 9% of that gap). Those of charged added O, of two holes and of two trapped electrons moved by up to 0.5. At the same structures, 16 r²SCAN levels differed in VASP by 0.04 eV, and 47 formation energies by 0.08 (root mean squares; 3 and 6% of that gap). From each method's conduction edge, 27 two-electron levels of added O, and of N, F or Cl in an O's place, lay on average 0.60 eV higher in r²SCAN than in the RPA with G₀W₀'s edge, and 0.42 higher in HSE06 (20 and 14% of G₀W₀'s gap). DD-PBE0's and HISS's differed from the RPA's by 2 and 4% of it (root mean squares).", "lab_check": "No energy or level of this defect in an amorphous film was compared with a measurement, so those and their trends with composition are unchecked. We found no sound measured energy of a peroxide of In, Ga or Zn. In crystals, the enthalpies of making Li₂O₂, SrO₂ and BaO₂ from their metals' oxides and O₂ were compared with measured ones, at 298 K and with r²SCAN's harmonic modes. HSE06's were too high by 0.29 eV for each added O (a root mean square; 49% of their size), which misses our bar of 0.2 eV, DD-PBE0's by 49%, HISS's by 41% and r²SCAN's by 27%. HSE06's changes between metals were off by 17% of the measured changes, within our bar of 50%. HSE06's gap of amorphous InGaZnO₄ is 21% under measured ones, and DD-PBE0's and HISS's are 8 to 9% over.", "cell": {"atoms": "In18 Zn54 O81", "side_Å": 12.39, "film's_density_g/cm³": 6.03}, "site": "cell 3, site 134, an O that was chosen at random, apart from its cell's others", "cell's_gap_eV": {"r²SCAN": 0.96, "HSE06": 2.08, "DD-PBE0": 2.78, "HISS": 2.95, "HSE06, relaxed": 2.13}, "calculated_static_permittivity_in_the_correction": 13.3, "charges": [{"charge": "0", "starting_structures": "45", "it_is": "a peroxide ion", "bonds": ["O–O at 1.502 Å"], "its_anions": [{"atom": "O", "its_metals_(and_how_many_O_each_has)": "Zn at 1.98 Å (4 O), Zn at 2.04 Å (4 O), Zn at 2.42 Å (5 O)", "Bader_charge_e": -0.72}, {"atom": "O", "its_metals_(and_how_many_O_each_has)": "Zn at 1.98 Å (4 O), Zn at 2.04 Å (4 O)", "Bader_charge_e": -0.7}], "from_the_chosen_site_Å": 3.02, "film's_change": {"furthest_move": "Zn by 0.64 Å", "move_over_0.5_Å": "1 Zn and 1 O", "bonds_broken": "1 Zn–O", "bonds_made": "1 Zn–O"}, "atoms_within_3.5_Å_xyz": "O 0.56 0.39 -0.32; O -0.56 -0.39 0.32; Zn 0.70 -1.85 1.00; Zn -1.02 0.90 1.76; Zn 0.23 0.49 -2.27; Zn -0.05 2.33 -0.43; Zn 2.24 0.46 1.41; O -1.85 2.02 0.16; O 0.79 -2.52 -0.84; O 0.75 1.28 2.42; In -2.88 0.53 -1.02; O -1.66 0.38 -2.70; Zn -0.97 -2.66 -1.65; O 2.55 -1.47 1.46; O -2.61 -1.76 -1.20; O 3.12 1.51 -0.03", "its_own_atoms'_wavenumbers_cm⁻¹": [841, 480, 409, 373, 314, 201], "formation_energy_eV": {"r²SCAN": 0.49, "HSE06": 0.66, "DD-PBE0": 0.65, "HISS": 0.51, "HSE06, relaxed": 0.65}, "to_add_for_a_free_energy_eV": {"against": "0.2 bar of O₂"}}, {"charge": "−1", "starting_structures": "15, of which 1 spread the hole over many atoms and 4 trapped their charge on other atoms", "its_anions": [{"atom": "O", "its_metals_(and_how_many_O_each_has)": "Zn at 1.97 Å (4 O), Zn at 2.02 Å (4 O), Zn at 2.03 Å (4 O)", "Bader_charge_e": -0.93, "spin": 0.59}], "atoms_with_at_least_0.1_of_the_hole's_spin": [{"atom": "O", "its_metals_(and_how_many_O_each_has)": "Zn at 1.97 Å (4 O), Zn at 2.02 Å (4 O), Zn at 2.03 Å (4 O)", "Bader_charge_e": -0.93, "spin": 0.59, "is_the_defect's_own_atom": true}, {"atom": "O", "its_metals_(and_how_many_O_each_has)": "Zn at 1.93 Å (4 O), Zn at 2.10 Å (5 O), In at 2.22 Å (6 O), Zn at 2.26 Å (5 O)", "Bader_charge_e": -1.24, "spin": 0.11, "from_the_first_Å": 2.66, "is_the_defect's_own_atom": false}], "from_the_chosen_site_Å": 8.18, "film's_change": {"furthest_move": "O by 1.15 Å", "move_over_0.5_Å": "2 O", "bonds_broken": "3 Zn–O", "bonds_made": "1 In–O and 2 Zn–O"}, "atoms_within_3.5_Å_xyz": "O 0.00 0.00 0.00; Zn 0.75 1.65 -0.77; Zn 0.92 -1.68 -0.63; Zn -0.68 -0.35 1.89; O -0.67 0.36 -2.55; O 2.09 1.58 0.66; O -2.68 -0.44 0.27; Zn -2.29 1.53 0.39; O 1.99 -1.86 0.97; O 0.97 0.37 2.78; Zn -1.95 -2.40 0.03; O -1.02 -2.25 1.94; O -1.06 2.66 1.32; Zn 1.21 0.16 -2.93; O -0.39 -3.01 -1.09; In 2.82 -0.09 1.78; O 2.32 1.42 -1.96; In -2.75 -0.14 -1.95; O 1.92 -1.54 -2.35", "formation_energy_eV": {"r²SCAN": 0.28, "HSE06": 0.65, "DD-PBE0": 0.33, "HISS": 0.25, "HSE06, relaxed": 0.59}, "of_which_the_images'_correction_in_r²SCAN_eV": 0.1, "the_hole_as_it_relaxed_in_HSE06_directly,_with_that_method's_lengths_and_spins": {"its_anions": [{"atom": "O", "its_metals_(and_how_many_O_each_has)": "Zn at 2.00 Å (4 O), Zn at 2.07 Å (4 O), Zn at 2.08 Å (4 O)", "spin": 0.79}], "atoms_with_at_least_0.1_of_the_hole's_spin": [{"atom": "O", "its_metals_(and_how_many_O_each_has)": "Zn at 2.00 Å (4 O), Zn at 2.07 Å (4 O), Zn at 2.08 Å (4 O)", "spin": 0.79, "is_the_defect's_own_atom": true}], "from_the_chosen_site_Å": 8.18, "from_the_other_charges'_forms_Å": {"0": 6.7, "−2": 0.2}, "film's_change": {"furthest_move": "O by 1.14 Å", "move_over_0.5_Å": "2 O and 1 Zn", "bonds_broken": "3 Zn–O", "bonds_made": "1 In–O and 2 Zn–O"}, "formation_energy_eV": {"HSE06, relaxed": 0.59}}}, {"charge": "−2", "starting_structures": "39", "it_is": "an oxide ion", "its_anions": [{"atom": "O", "its_metals_(and_how_many_O_each_has)": "Zn at 1.96 Å (4 O), Zn at 2.00 Å (4 O), Zn at 2.01 Å (4 O), Zn at 2.02 Å (4 O)", "Bader_charge_e": -1.28}], "from_the_chosen_site_Å": 8.08, "film's_change": {"furthest_move": "O by 1.26 Å", "move_over_0.5_Å": "3 O and 1 Zn", "bonds_broken": "6 Zn–O", "bonds_made": "3 Zn–O"}, "atoms_within_3.5_Å_xyz": "O 0.00 0.00 0.00; Zn 0.93 1.54 -0.79; Zn 0.94 -1.63 -0.68; Zn -0.41 -0.48 1.91; Zn -1.68 1.11 0.19; O -2.70 -0.61 0.16; O -0.58 0.27 -2.73; O 2.28 1.57 0.62; O 2.08 -1.91 0.88; O -0.94 2.57 1.23; O 1.17 0.31 2.77; Zn -1.84 -2.45 -0.01; O -0.89 -2.34 1.90; Zn 1.31 0.11 -3.00; O -0.29 -3.06 -1.14; In -2.66 -0.26 -2.06; In 2.96 -0.16 1.69; O 2.46 1.33 -2.01; O -2.58 1.79 -1.44", "its_own_atoms'_wavenumbers_cm⁻¹": [486, 473, 352], "highest_filled_Kohn–Sham_level,_where_it's_over_the_valence_edge_and_lies_at_the_defect,_from_the_conduction_edge_eV": {"HSE06": -1.62}, "formation_energy_eV": {"r²SCAN": -0.39, "HSE06": -0.41, "DD-PBE0": -1.05, "HISS": -1.23, "HSE06, relaxed": -0.46}, "of_which_the_images'_correction_in_r²SCAN_eV": 0.39, "to_add_for_a_free_energy_eV": {"against": "0.2 bar of O₂", "100 °C": 0.39}}], "between_the_charges'_forms_in_r²SCAN_Å": {"0 and −1": 6.7, "0 and −2": 6.7, "−1 and −2": 0.2}, "levels_from_the_conduction_edge_eV": {"(0/−2)": {"r²SCAN": -0.44, "HSE06": -0.53, "DD-PBE0": -0.85, "HISS": -0.87, "HSE06, relaxed": -0.55}, "(0/−1)": {"r²SCAN": -0.21, "HSE06": -0.01, "DD-PBE0": -0.32, "HISS": -0.27, "HSE06, relaxed": -0.06}, "(−1/−2)": {"r²SCAN": -0.67, "HSE06": -1.06, "DD-PBE0": -1.38, "HISS": -1.48, "HSE06, relaxed": -1.05}}, "those_levels_over_the_valence_edge_eV": {"(0/−2)": {"r²SCAN": 0.53, "HSE06": 1.54, "DD-PBE0": 1.94, "HISS": 2.07, "HSE06, relaxed": 1.58}, "(0/−1)": {"r²SCAN": 0.75, "HSE06": 2.07, "DD-PBE0": 2.46, "HISS": 2.68, "HSE06, relaxed": 2.07}, "(−1/−2)": {"r²SCAN": 0.3, "HSE06": 1.02, "DD-PBE0": 1.41, "HISS": 1.47, "HSE06, relaxed": 1.08}}, "correlation_energy_U,_the_second_electron's_level_less_the_first's_eV": {"r²SCAN": -0.45, "HSE06": -1.05, "DD-PBE0": -1.06, "HISS": -1.21, "HSE06, relaxed": -0.99}, "stablest_of_these_charges_at_the_conduction_edge,_before_any_hop": {"r²SCAN": "−2", "HSE06": "−2", "DD-PBE0": "−2", "HISS": "−2", "HSE06, relaxed": "−2"}, "those_methods_agree_on_it": true, "notes": ["At charge −2, this is the form into which it settled while its hops were searched, 0.48 eV under the first search's lowest in r²SCAN.", "At charge −1, the film doesn't go back once the defect is undone, but in r²SCAN stays 0.09 eV over where it began.", "At charge −2, the film doesn't go back once the defect is undone, but in r²SCAN stays 0.09 eV over where it began."], "note_on_the_runs": "A run of rough relaxations has up to four, with the time of all and the steps of the longest.", "run_times": ["rough r²SCAN relaxations of a search, in our DFT code, 43 runs (153 to 154 atoms): 118 to 1,603 s each on 4 vCPUs (AMD EPYC, Intel Xeon).", "relaxations with a learned potential, and not DFT, 2 runs (154 atoms): 6 to 7 s each on one shared H100.", "r²SCAN relaxation and single point, in our DFT code, 7 runs (153 to 154 atoms): 166 to 810 s each on 8 vCPUs (AMD EPYC, Intel Xeon).", "single points in HSE06, DD-PBE0, HISS, with the search for lower states, in our DFT code, 5 runs (154 atoms): 37 to 218 s each on one H100.", "HSE06 relaxation and single point, in our DFT code, 8 runs (154 atoms): 21 to 83 s each on one H100.", "r²SCAN force constants by finite differences, in our DFT code, 4 runs (153 to 154 atoms): 147 to 352 s each on 8 vCPUs (AMD EPYC, Intel Xeon).", "the molecule O₂ in each method, in our DFT code (2 atoms): 72 s on one H200.", "rough r²SCAN relaxations of a search, in our DFT code (153 atoms): 44 s on 8 vCPUs (AMD EPYC).", "r²SCAN relaxation and single point, in our DFT code (153 atoms): 11 s on one H200.", "single points in HSE06, DD-PBE0, HISS, with the search for lower states, in our DFT code (153 atoms): 33 s on one H200.", "HSE06 relaxation and single point, in our DFT code (153 atoms): 17 s on one H200.", "single points in r²SCAN, HSE06, DD-PBE0, HISS, with the search for lower states, in our DFT code (153 atoms): 92 s on one H200.", "single points in HSE06, with the search for lower states, in our DFT code (153 atoms): 29 s on one H200."]}